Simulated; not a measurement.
{"formula": "KBiS2", "space_group": "R-3m", "property": "point defect", "of": {"defect": "Ni on Bi's site"}, "method": {"name": "HSE06 supercell at one k-point, with the atoms held where r²SCAN+rVV10 left them after a search in PBEsol, and corrected for its size", "program": "VASP 6.6.1, with our DFT code for the band gap and the permittivities, and pydefect 0.10.1 for the correction", "known_error": "Twelve levels of V to Ni in five semiconductors, none an oxide or halide, lay 0.2 eV too near the valence band on average and up to 0.75."}, "notes": ["Charges from +3 to −3 were calculated, in a supercell of 48 atoms whose images lie 11.3 Å apart. There, at one mean-value k-point, away from Γ, VASP relaxed 39 defect structures with PBEsol, and then, with r²SCAN+rVV10, the best at each charge that the defect held. A relaxation stops, often at its first step in the second functional, once it is predicted to gain under 4 meV more in the first or 8 meV in the second, and that gain is counted. One that runs out of steps may have up to 50 meV left. The size correction (after Kumagai and Oba) uses a static permittivity of 8 to 60 by axis.", "Only the nearest neighbours are listed, so longer bonds may be left out.", "The remaining notes are on the crystal's structure and ground state.", "Without spin–orbit coupling, the gap in r²SCAN+rVV10 of a compound of Pb, Bi or Po can be far wider than the real one, as it is in PbTe and Bi₂Te₃.", "With spin–orbit coupling a gap in r²SCAN+rVV10 is usually too narrow, so it needn't be nearer the real one than the gap without."], "caution": "Some of these results are doubtful; see the notes after them.", "values": {"host_band_gap_eV": 2.14, "stable_charges": [3, 2, -1], "transition_levels": [{"charges": "+3/+2", "above_valence_band_eV": 0.02, "below_conduction_band_eV": 2.12}, {"charges": "+2/-1", "above_valence_band_eV": 0.66, "below_conduction_band_eV": 1.48}]}, "structure": {"cell": {"a": 4.105, "c": 22.032}, "sites": [["K", "3a", 0, 0, 0], ["Bi", "3b", 0, 0, 0.5], ["S", "6c", 0, 0, 0.2382]], "relaxed_in": "r²SCAN+rVV10", "starting_structure": "a measured one from the Crystallography Open Database"}, "ground_state": {"method": "r²SCAN+rVV10", "program": "our DFT code", "energy_above_hull_meV_per_atom": 0, "magnetic_order": "none"}, "notes_on_the_results": {"notes": ["VASP then ran HSE06 on seven of the defect's structures and on the perfect cell, with the atoms held. Those are the states that were stable in r²SCAN or might become so, with any other spin that lay lowest in PBEsol but that neither of the two could hold, and the hybrid hasn't tested any other charge. The valence-band top is the perfect cell's highest level, moved by r²SCAN's step from its k-point to the true top, and the gap of 2.1 eV is HSE06's by our DFT code. These values leave out spin–orbit coupling, which narrows the ground state's gap by 0.55 eV.", "As the Fermi level rises through the gap, the defect's charge goes from +3 to +2, then −1. (+3/+2) lies 0.02 eV above the valence-band top and 2.12 eV below the conduction-band bottom. (+2/−1) lies 0.66 eV above the valence-band top and 1.48 eV below the conduction-band bottom. It takes more than one electron at once (negative U), and there the charge +1 lies 0.87 eV higher and 0 lies 0.38 eV higher.", "Counting from the valence-band top, the study from r²SCAN+rVV10's energies, in the same gap, has (+3/+2) at 0.31 eV; (+2/0) at 0.63 eV; (0/−1) at 0.63 eV.", "At a charge of −1, with two unpaired electrons and 86% of the atoms' spin on one Ni, it has 6 S at 2.55 to 2.58 Å, where Bi had 6 S at 2.85 Å. At a charge of +2, with one unpaired electron and 78% of the atoms' spin on one Ni, it has 6 S at 2.23 to 2.79 Å, where Bi had 6 S at 2.85 Å, and lies 0.4 Å off the site, and 2 S atoms have moved 1.1 Å towards the defect's site, and two S have formed a bond of 2.04 Å. At a charge of +3, it has 6 S at 2.26 to 2.41 Å, where Bi had 6 S at 2.85 Å, and lies 0.3 Å off the site, and 2 S atoms have moved 1.0 Å towards the defect's site, and two S have formed a bond of 2.04 Å.", "Where Ni has a partly filled d or f shell, its levels are less sure, since its structures and spins come from semilocal functionals, and a hybrid too can misplace such a shell. That near the valence-band top, and at so high a charge, (+3/+2) may not lie in the gap at all, given the error of the correction for the cell's size.", "The remaining notes are on the crystal's structure and ground state.", "Learned potentials relaxed some other structures of this formula and put them higher, and DFT didn't calculate them, so one may still be lower."]}, "run_times": {"this_property": ["Our DFT code, r²SCAN single point, 2 runs (4 atoms): 4 s (100 k-points) and 6 s (392 k-points) on 4 vCPUs (AMD EPYC).", "Our DFT code, r²SCAN single point with band energies, 4 runs (4 atoms, 100 k-points): from 4 s (bands at 15 k-points) to 7 s (bands at 69 k-points) on 4 vCPUs (AMD EPYC), summing to 22 s.", "Our DFT code, HSE06 single point with band energies (4 atoms, 100 k-points, bands at 5 k-points): 34 s on 16 vCPUs (AMD EPYC).", "Our DFT code, r²SCAN single point with band energies (4 atoms, 196 k-points, bands at 4 k-points): 7 s on 4 vCPUs (AMD EPYC).", "Our DFT code, r²SCAN DFPT Γ-point phonons, permittivity and Born charges with their ground state (4 atoms, 196 k-points, further k-points of its own for the field's response): 22 s on 4 vCPUs (AMD EPYC).", "Our DFT code, r²SCAN DFPT Γ-point phonons with their ground state (4 atoms, 578 k-points): 13 s on 16 vCPUs (AMD EPYC).", "pydefect, finite-size charge corrections, 50 runs: 2 to 4 s each on 4 vCPUs, summing to 1.9 min.", "Its runs, timed or not, include those on the perfect crystal, and the semilocal search for the defect's structures."]}}